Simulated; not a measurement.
{"formula": "SrTiVO5", "space_group": "C2/c", "property": "relaxed structure and formation energy", "method": {"name": "r²SCAN", "program": "dft", "known_error": "On oxides and halides in our tests, it missed measured formation enthalpies by 0.07 eV per atom and volumes by 1% on average. Its competing phases and elements may have used any of our builds. Put on one zero, their energies agreed within 0.13 meV per atom in nine of ten, but about one magnetic run in fifty ended in another state."}, "notes": ["A learned potential took the relaxation's first steps, and DFT finished it. No distortion of lower symmetry was looked for, except any that an order of spins or orbitals brings, so the crystal may be unstable against one.", "The hull is built from a list of measured and predicted phases of these elements, in the same method. Most of those were relaxed by a learned potential and then loosely by DFT, which in a few left the potential's cell as it was.", "In our tests the cohesive energies of 22 transition metals missed by 0.4 eV per atom on average, and a compound carries its elements' errors in proportion.", "A label such as O1 counts that element's sites, in the structure's order.", "Our list of phases has no other structure of this formula, so none was compared.", "Without a U, r²SCAN can turn an insulating oxide or halide with moments into a metal.", "r²SCAN can give a metal moments that are too large, or that the real one lacks, and can choose the wrong order."], "caution": "Some of these results are doubtful; see the notes after them.", "values": {"formation_energy_eV_per_atom": -3.11, "energy_above_hull_meV_per_atom": 53, "cohesive_energy_eV_per_atom": 6.28, "band_gap_eV": 0.0, "states_at_fermi_level_per_eV_per_atom": 0.13, "unenhanced_sommerfeld_coefficient_mJ_per_K2_per_mol_of_atoms": 0.3, "density_g_per_cm3": 4.27, "volume_Å3_per_atom": 12.95, "magnetic_order": "ferromagnetic", "kind_of_order_is_decided_in_this_method": false, "net_moment_μB_per_formula_unit": 1.0, "dimensions_of_bonding": 3, "is_polar": false, "nearest_neighbours_Å": {"V–O": 1.77, "Ti–O": 1.88, "Sr–O": 2.47}, "neighbours": {"Sr": "9 O (7 at 2.47 to 2.64 and 2 at 3.27 Å) and 1 V at 3.28 Å [2 more O at 3.70 Å]", "Ti": "6 O (2 at 1.88, 2 at 2.01 and 2 at 2.04 Å) [TiO₆ octahedron]", "V": "4 O (2 at 1.77 and 2 at 1.79 Å) [VO₄ tetrahedron, angles 102 to 118°]", "O1": "2 Ti at 1.88 Å (146° apart) and 1 Sr at 2.47 Å", "O2": "1 V at 1.79 Å, 1 Ti at 2.01 Å (V–O–Ti 130°) and 2 Sr at 2.55 and 2.64 Å", "O3": "1 V at 1.77 Å, 1 Ti at 2.04 Å (V–O–Ti 140°) and 2 Sr at 2.57 and 3.27 Å"}, "shortest_distances_of_other_pairs_Å": {"Ti–V": 3.44, "Sr–Ti": 3.51, "Ti–Ti": 3.61}, "lowest_mixture_of_other_formulas": [{"formula": "SrTiO3", "space_group": "I4/mcm", "share_of_atoms": 0.417, "formation_energy_eV_per_atom": -3.454, "structure_is_from": "the Materials Project"}, {"formula": "V4O7", "space_group": "P-1", "share_of_atoms": 0.229, "formation_energy_eV_per_atom": -2.674, "structure_is_from": "the Materials Project"}, {"formula": "Sr2V2O7", "space_group": "P-1", "share_of_atoms": 0.229, "formation_energy_eV_per_atom": -3.033, "structure_is_from": "the Materials Project"}, {"formula": "TiO2", "space_group": "I4_1/amd", "share_of_atoms": 0.125, "formation_energy_eV_per_atom": -3.326, "structure_is_from": "the Materials Project"}], "energy_above_that_mixture_meV_per_atom": 53}, "structure": {"cell": {"a": 6.714, "b": 9.227, "c": 7.216, "beta": 111.97}, "sites": [["Sr", "4e", 0, 0.3265, 0.25], ["Ti", "4a", 0, 0, 0], ["V", "4e", 0, 0.682, 0.25], ["O", "4e", 0, 0.059, 0.25], ["O", "8f", 0.0922, 0.2016, 0.6012], ["O", "8f", 0.1875, 0.4382, 0.9175]], "relaxed_in": "r²SCAN", "before_relaxation": {"source": "a calculated one from the Alexandria database", "space_group": "C2/c", "cell": {"a": 6.817, "b": 9.333, "c": 7.329, "beta": 112.34}, "sites": [["Sr", "4e", 0, 0.3243, 0.25], ["Ti", "4a", 0, 0, 0], ["V", "4e", 0, 0.681, 0.25], ["O", "4e", 0, 0.0565, 0.25], ["O", "8f", 0.0911, 0.2011, 0.598], ["O", "8f", 0.1896, 0.4415, 0.9172]]}}, "notes_on_the_results": {"notes": ["The states at the Fermi level are averaged over about 0.1 eV. Its bands overlap so little that this average may be what gives it most of them, so they and the Sommerfeld coefficient are only rough.", "Through its 9 O, Sr shares edges with 4 Sr, 4 Ti and 3 V, and corners with 2 Ti and 2 V. Through its 6 O, Ti shares edges with 4 Sr, and corners with 2 Sr, 2 Ti (Ti–O–Ti 146°) and 4 V. Through its 4 O, V shares edges with 3 Sr, and corners with 2 Sr and 4 Ti.", "The formation energy is relative to fcc Sr (ferromagnetic in r²SCAN, unlike the real metal; the moments lower that metal by about 8 meV per Sr atom), ω-Ti (lower in r²SCAN than its usual form), bcc V and O₂ molecules.", "The TiO₂ in the mixture lies 14 meV per atom below its usual form, which is in space group P4_2/mnm (COD 9001681).", "The magnetic order is undecided, since the lowest states are too close to rank with confidence.", "The gap depends on the order: in r²SCAN and on the same k-points, another state, with opposed spins and no net moment, has a gap of 0.23 eV.", "It has no gap, as the valence and conduction bands overlap, by at least 0.11 eV."]}, "run_times": {"relaxation_and_ground_state": ["The learned potential PET-OMat, first guess at the structure, which DFT may not use (16 atoms): 10 s on 4 vCPUs (Intel Xeon).", "r²SCAN single point, 2 runs (16 atoms): 11 s (144 k-points, light settings) and 32 s (48 k-points, spin-polarised) on 4 vCPUs (Intel Xeon).", "r²SCAN single point, 19 runs (spin-polarised): from 9 s (16 atoms, 144 k-points, light settings) to 7.2 min (64 atoms, 128 k-points) on 16 vCPUs (Intel Xeon), summing to 18 min.", "r²SCAN relaxation, 4 runs: from 16 s (16 atoms, 192 k-points, 7 steps) to 4.9 min (64 atoms, 60 k-points, spin-polarised, 5 steps) on 16 vCPUs, summing to 6.9 min.", "r²SCAN single point with band energies, 4 runs (16 atoms, 512 k-points, spin-polarised): from 41 s (bands at 11 k-points) to 93 s (bands at 347 k-points) on 16 vCPUs (Intel Xeon), summing to 3.9 min.", "Together these used 7.6 vCPU-hours."]}}